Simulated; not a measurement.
{"material": "amorphous Sb₃₅Ge₂₆Se₃₉", "nominal_atomic_percent": {"Ge": 26.0, "Sb": 35.0, "Se": 39.0}, "how_its_cells_were_made": "A learned potential (a NEP) cooled 6 melts of about 100 atoms (starting temperature 1200 K) at 0.7 K/ps, under 0.3 GPa, and another, PET-MAD, annealed them. VASP, in r²SCAN+rVV10 without spin, then relaxed each glass's atoms and volume at 0 K. The melts were cooled under a load, which was chosen to bring six trial glasses near their measured densities. So fast a quench leaves more disorder than a real glass has, and the composition may really crystallise or unmix.", "cell": "Number 1 of 6. One cell's values scatter about the glass's.", "atoms_in_the_cell": {"Ge": 25, "Sb": 34, "Se": 38}, "structure": {"method": "A learned potential's quench, last relaxed in r²SCAN+rVV10 by our DFT code.", "cubic_cell_side_angstrom": 14.09, "positions_angstrom": {"Ge": [[3.12, 9.34, 8.06], [13.53, 8.87, 8.58], [0.93, 2.11, 7.93], [0.4, 7.5, 2.22], [6.07, 0.55, 1.82], [3.01, 7.55, 14.02], [1.36, 2.97, 4.29], [0.5, 10.4, 13.41], [10.05, 1.93, 0.85], [5.72, 12.84, 12.26], [9.76, 6.14, 13.44], [5.74, 2.7, 12.25], [7.24, 5.51, 5.01], [3.81, 2.68, 3.8], [13.99, 10.42, 3.79], [9.36, 13.72, 8.23], [6.35, 12.52, 0.6], [8.82, 12.78, 0.69], [4.21, 10.77, 11.8], [4.87, 10.3, 9.48], [7.44, 14.06, 3.78], [11.27, 4.42, 11.38], [6.77, 8.74, 7.17], [5.66, 4.72, 6.73], [3.62, 5.11, 13.86]], "Sb": [[6.82, 11.61, 4.58], [7.1, 8.57, 2.15], [7.75, 9.75, 13.38], [12.88, 2.25, 11.29], [12.77, 12.61, 6.93], [0.81, 13.64, 2.03], [8.79, 7.19, 6.31], [12.36, 4.33, 2.02], [11.26, 3.53, 4.61], [6.15, 12.36, 8.43], [6.98, 2.74, 0.62], [3.44, 1.4, 11.89], [2.73, 3.15, 9.69], [8.44, 3.45, 3.81], [0.74, 13.85, 12.53], [9.54, 3.83, 8.03], [5.22, 10.82, 2.35], [4.89, 2.2, 6.2], [10.37, 10.06, 9.57], [0.79, 4.34, 11.47], [9.11, 9.14, 4.18], [6.67, 2.04, 9.75], [3.53, 6.27, 6.3], [6.99, 4.8, 9.05], [1.93, 3.04, 13.77], [1.04, 12.61, 9.91], [12.52, 12.14, 12.9], [2.8, 6.89, 9.06], [7.67, 1.59, 5.84], [11.04, 7.44, 2.75], [4.49, 9.01, 5.76], [1.39, 14.02, 6.39], [5.4, 6.77, 3.57], [5.02, 4.39, 1.96]], "Se": [[0.76, 4.68, 2.76], [1.02, 10.33, 7.5], [12.71, 9.47, 10.73], [6.12, 8.24, 9.41], [3.18, 13.55, 8.94], [12.58, 2.13, 0.69], [12.17, 11.72, 4.53], [11.51, 6.08, 4.97], [9.14, 4.05, 12.46], [7.63, 11.53, 11.39], [0.24, 6.66, 8.55], [13.97, 1.09, 4.39], [10.86, 0.22, 6.36], [11.04, 12.58, 9.67], [9.92, 10.65, 0.54], [4.77, 8.54, 12.71], [5.25, 5.09, 12.11], [9.63, 13.87, 2.73], [1.79, 11.85, 3.72], [2.79, 8.29, 2.14], [12.74, 2.1, 8.73], [0.91, 7.92, 13.01], [12.54, 12.71, 1.34], [13.44, 9.7, 1.58], [12.09, 6.07, 12.94], [3.78, 0.7, 2.48], [4.9, 12.55, 6.08], [0.98, 4.01, 6.4], [8.08, 10.8, 7.49], [11.54, 9.21, 7.35], [0.22, 8.27, 4.64], [10.93, 5.62, 9.35], [2.14, 12.18, 0.04], [9.65, 0.24, 13.15], [9.35, 1.85, 9.81], [9.17, 5.91, 1.64], [1.84, 10.42, 11.13], [8.77, 7.79, 12.02]]}}, "density": {"method": "The volume that VASP's r²SCAN+rVV10 gave after the learned potential's quench.", "known_error": "It was about 4% under the measured density in 32 chalcogenide glasses and films.", "g_per_cm3": 5.32}, "thermal_conductivity": {"method": "Calculated by the harmonic theory of Allen and Feldman, in r²SCAN+rVV10 without spin, by our plane-wave PAW DFT code. That relaxed the cell's atoms again at its volume, to 0.003 eV/Å, and found its force constants by perturbation theory, at 300 eV and Γ. They were interpolated to 4×4×4 wavevectors, with the long-ranged forces of the Born charges. A mode's diffusivity sums its couplings to the others by the heat flux, and we gave that sum's delta function a Gaussian's standard deviation of 0.4 meV, which is four spacings of the lower half of the modes. The modes have Bose–Einstein statistics, and the structure is frozen at every temperature. Anharmonicity, the long free paths of sound waves, any electrons' heat and a film's interfaces are left out.", "known_error": "It usually reads low, and it failed its check on changes. For about 35 chalcogenide glasses and films at room temperature, it gave a median of about 0.75 of the measured value, and 0.6 to 1.15 for eight in ten. Most bulk selenides read about 0.7, as did Ge₂Sb₂Te₅, the best-measured film, while one laboratory's films and two Te-rich glasses mostly read high. It followed the changes among bulk Ge–Ga–Se glasses, but among like tellurides it did worse than assuming none. Other temperatures are unchecked, and many such glasses soften or crystallise below 600 K.", "at_300_k_w_per_m_k": 0.164, "along_x_y_and_z_at_300_k_w_per_m_k": [0.155, 0.167, 0.17], "by_temperature_w_per_m_k": {"100 K": 0.151, "150 K": 0.158, "200 K": 0.161, "250 K": 0.163, "300 K": 0.164, "400 K": 0.165, "500 K": 0.165, "600 K": 0.165}}, "dielectric_response": {"method": "Perturbation theory in r²SCAN+rVV10 by our DFT code, on one shifted k-point, with the ions' part from the harmonic modes at Γ. One soft mode can dominate that part in a cell.", "known_error": "These weren't checked against measurements, and defect levels in a quenched cell's gap can inflate them. In 99 chalcogenide cells the electronic constant was a median 6% above that of a method in VASP, and the static one 9%. In this cell, the program warned that the k-points may be too few for this response.", "electronic_dielectric_constant": 14.9, "static_dielectric_constant": 31.2, "mean_born_charges_e": {"Ge": 1.7, "Sb": 1.11, "Se": -2.11}}, "run_times": ["r²SCAN+rVV10 relaxation, perturbation theory with a field and Allen–Feldman sums in our DFT code (97 atoms): 904 s on 16 vCPUs (AMD EPYC)."]}